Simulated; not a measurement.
{"material": "amorphous Zn₅₅Sn₃₀Ga₁₅ oxide", "nominal_atomic_percent": {"Ga": 6.32, "O": 57.89, "Sn": 12.63, "Zn": 23.16}, "how_its_cells_were_made": "The learned potential PET-MAD-S 1.6 cooled 6 melts of about 97 atoms (starting temperature 3200 to 3800 K) at 71 to 83 K/ps, with its pressure corrected to DFT's, to 45% of their starting temperature, and then to 300 K in a few ps. VASP, in r²SCAN+rVV10 without spin, then relaxed each glass's atoms and volume at 0 K. Springs kept the hot anions from pairing. So fast a quench leaves more disorder than a real glass has, and the composition may really crystallise or unmix.", "cell": "Number 6 of 6. One cell's values scatter about the glass's.", "atoms_in_the_cell": {"Ga": 6, "O": 55, "Sn": 12, "Zn": 22}, "structure": {"method": "A learned potential's quench, last relaxed in r²SCAN+rVV10 by our DFT code.", "cubic_cell_side_angstrom": 10.538, "positions_angstrom": {"Ga": [[0.05, 6.13, 2.05], [7.35, 7.59, 2.57], [10.02, 7.27, 7.6], [2.62, 2.89, 9.84], [3.02, 5.49, 2.96], [3.89, 0.76, 5.66]], "O": [[5.77, 5.41, 6.35], [0.42, 7.67, 6.06], [6.56, 7.3, 0.8], [1.37, 3.87, 9.02], [7.19, 2.36, 7.05], [6.2, 7.89, 7.08], [3.33, 1.3, 9.16], [2.53, 6.92, 4.17], [9.89, 0.57, 2.42], [1.85, 1.94, 0.74], [5.8, 9.54, 9.25], [1.2, 7.4, 1.28], [2.89, 5.54, 6.68], [0.55, 6.4, 8.92], [1.49, 4.83, 2.29], [1.72, 1.98, 3.49], [7.43, 5.6, 2.86], [9.1, 7.77, 1.86], [0.43, 9.08, 3.66], [9.65, 3.32, 2.68], [6.34, 1.82, 9.59], [8.16, 9.67, 6.72], [4.08, 4.93, 4.41], [5.2, 10.45, 6.65], [3.45, 8.09, 6.95], [7.75, 8.05, 4.35], [10.12, 1.42, 5.35], [4.11, 2.49, 6.3], [7.18, 2.16, 1.94], [9.45, 5.48, 0.69], [0.5, 8.9, 8.31], [5.71, 6.35, 8.98], [9.2, 2.9, 0.02], [3.17, 9.14, 9.61], [4.42, 6.15, 2.01], [5.02, 8.26, 4.49], [4.14, 3.88, 10.31], [8.5, 9.59, 10.25], [4.78, 3.26, 2.49], [7.31, 0.49, 4.63], [8.46, 7.36, 8.66], [6.59, 4.35, 0.44], [4.52, 0.91, 1.13], [0.88, 9.87, 0.17], [3.01, 9.68, 2.1], [7.0, 3.64, 4.56], [8.78, 6.14, 6.33], [2.2, 10.51, 5.56], [10.09, 6.06, 3.84], [6.66, 9.53, 2.32], [4.61, 0.84, 3.96], [1.0, 4.12, 5.49], [9.29, 1.23, 8.2], [8.3, 4.57, 8.58], [3.3, 6.66, 9.68]], "Sn": [[6.51, 9.2, 5.52], [1.55, 7.95, 9.91], [8.48, 1.06, 6.26], [8.03, 2.63, 8.91], [7.22, 6.07, 7.58], [5.52, 2.59, 0.72], [0.73, 0.43, 4.14], [4.62, 8.06, 8.53], [8.23, 4.04, 1.58], [5.07, 5.77, 0.22], [2.81, 0.16, 0.31], [4.17, 6.67, 5.58]], "Zn": [[1.08, 5.99, 5.34], [10.13, 9.35, 1.61], [8.4, 5.17, 4.63], [4.77, 9.7, 2.89], [3.42, 1.91, 2.72], [5.8, 3.47, 6.12], [1.73, 9.02, 6.69], [5.1, 0.8, 8.42], [8.46, 7.21, 0.06], [2.76, 3.72, 5.91], [9.64, 7.87, 4.56], [7.64, 9.21, 8.5], [6.62, 9.43, 0.44], [10.19, 4.62, 9.58], [0.63, 3.65, 3.74], [2.07, 8.28, 2.91], [10.06, 10.36, 9.28], [5.73, 4.77, 3.39], [2.31, 5.44, 8.44], [6.18, 2.05, 3.77], [7.99, 0.46, 2.69], [0.02, 2.11, 1.37]]}}, "density": {"method": "The volume that VASP's r²SCAN+rVV10 gave after the learned potential's quench.", "known_error": "It was 4% from the measured density (root mean square) in 45 oxide glasses and dense films.", "g_per_cm3": 5.91}, "thermal_conductivity": {"method": "Calculated by the harmonic theory of Allen and Feldman, in r²SCAN+rVV10 without spin, by our plane-wave PAW DFT code. That relaxed the cell's atoms again at its volume, to 0.003 eV/Å, and found its force constants by perturbation theory, at 500 eV and Γ. They were interpolated to 4×4×4 wavevectors, with the long-ranged forces of the Born charges. A mode's diffusivity sums its couplings to the others by the heat flux, and we gave that sum's delta function a Gaussian's standard deviation of 1 meV, which is four spacings of the lower half of the modes. The modes have Bose–Einstein statistics, and the structure is frozen at every temperature. Anharmonicity, the long free paths of sound waves, any electrons' heat and a film's interfaces are left out.", "known_error": "It usually reads low, and it failed its check on films. For about 55 bulk oxide glasses at room temperature, it gave a median 0.8 of the measured value, and 0.65 to 1.1 for eight in ten. About a quarter of those were measured as diffusivities, which we multiplied by our own heat capacities. For 19 oxide and nitride films the median was 0.8 too, but that range was 0.5 to 1.6, and it predicted the changes between one laboratory's films no better than assuming none. In–Zn and In–Ga–Zn oxides read 0.45 to 0.75, and no oxide of Hf or Zr could be checked. Other temperatures are nearly unchecked, and the cold values can be much lower still, as Si₃N₄'s was at 100 K.", "at_300_k_w_per_m_k": 0.805, "along_x_y_and_z_at_300_k_w_per_m_k": [0.843, 0.769, 0.804], "by_temperature_w_per_m_k": {"100 K": 0.458, "150 K": 0.599, "200 K": 0.695, "250 K": 0.76, "300 K": 0.805, "400 K": 0.86, "500 K": 0.889, "600 K": 0.906}}, "dielectric_response": {"method": "Perturbation theory in r²SCAN+rVV10 by our DFT code, on a shifted 2×2×2 mesh, with the ions' part from the harmonic modes at Γ. One soft mode can dominate that part in a cell.", "known_error": "These weren't themselves checked against measurements. In 356 oxide cells both constants were a median 2% above those of a method in VASP, whose static constant erred by about 25% against measured oxides. That one was 1.6 to 1.8 times too high for five of nine films with much La or Zr, and only 0.4 to 0.6 of the four highest measured constants, those of Nb₂O₅, SrTa₂O₆, LaLuO₃ and a bismuth borate.", "electronic_dielectric_constant": 4.14, "static_dielectric_constant": 14.0, "mean_born_charges_e": {"Ga": 2.92, "O": -2.04, "Sn": 3.97, "Zn": 2.15}}, "run_times": ["r²SCAN+rVV10 relaxation, perturbation theory with a field and Allen–Feldman sums in our DFT code (95 atoms): 439 s on 16 vCPUs (AMD EPYC)."]}